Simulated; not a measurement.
{"material": "I-4 Ni₃P(110) on P-6m2 WC(10-10)", "family": "joints between two conductors", "design": {"substrate": "WC", "film": "Ni3P", "fit": 1}, "method": "One abrupt interface between two stoichiometric slabs in vacuum, at 0 K, with the film strained to the substrate. Indices are on the axes of each space group's standard setting. Each crystal was relaxed beforehand in r²SCAN+rVV10 in VASP. The learned potential PET-MAD ranked its faces and endings, and with D3 chose the arrangement, and but for magnetic metals and some other magnets set the film's thinning and inner displacements and each slab's far face, which DFT holds as they are. r²SCAN+rVV10 in our DFT code (PAW, 480 eV, dipole correction) relaxed up to 6 Å on each side of the interface, and the same atoms of each slab alone, for up to three pairs of endings. The values are those of the pair with the highest work of separation less the cost of its two cuts, which is the potential's less what the bare slabs gain in DFT.", "check_against_measurements": {"summary": "The works were compared with published values for 30 pairs. The 6 pairs of solid elements, whose values rest on estimated surface energies, were 0.27 J/m² off (root mean square), but the 24 of a metal on a carbide, nitride or boride, mostly measured as liquid drops and then raised by 28% (the median by which the solid metals' calculated surface energies exceed their liquids' measured surface tensions), were 1.3 J/m² too high on average, and their differences hardly beat predicting none (1.15 against 1.26 J/m²). The work functions of 41 faces, nearly all of elements, were 0.31 eV off, and 0.11 eV too low on average. Works between other compounds, and the distance, are unchecked. About a fifth of the library was added after this comparison: most of its magnets, ordered alloys and semimetals, every crystal of over 24 atoms, and those with Pr, Nd or a noble gas.", "properties": {"work of separation": {"bar": "missed, with an error in a change of 1.18 J/m², against a bar of 0.45 and 1.44 for predicting no change", "least_change_taken_as_resolved": "1.45 J/m²"}, "contact potential": {"bar": "missed, with an error in a change of 0.41 eV, against a bar of 0.30 and 0.82 for predicting no change", "least_change_taken_as_resolved": "0.45 eV"}}}, "warnings": ["Nothing tests how far the two crystals would react in time, or whether this interface could be grown. Other faces, endings or oxygen contents can give very different values."], "substrate": {"formula": "WC", "space_group": "P-6m2", "lattice_lengths_A": [2.905, 2.905, 2.833], "face": "(10-10)", "cells_in_the_ending": 1, "outer_planes_before_relaxing": "C, W at 0.8 Å, C at 2.5 Å", "on_the_relaxed_bare_face": "each element's outermost atom lies at a depth of 0.0 Å for C and 0.6 Å for W", "bare_work_function_eV": 5.51}, "film": {"formula": "Ni3P", "space_group": "I-4", "lattice_lengths_A": [8.844, 8.844, 4.317], "face": "(110)", "cells_in_the_ending": 1, "outer_planes_before_relaxing": "Ni₂, NiP at 0.4 Å, P at 1.0 Å, Ni at 1.3 Å", "on_the_relaxed_bare_face": "each element's outermost atom lies at a depth of 0.0 Å for Ni and 0.1 Å for P", "note": "The lattice lengths are the unstrained crystal's, and the bare levels the strained film's.", "bare_work_function_eV": 4.89}, "fit": "3 cells of Ni₃P(110) on 10 of WC(10-10), with [1-1-3] along [1-21-9], in 82.3 Å² and 196 atoms; the film is strained by +2.2% and −0.6% in the plane and −0.5% along its normal", "values": {"work_of_separation_J_per_m2": 3.33, "shortest_distance_across_A": 1.94, "contact_potential_eV": -0.62}, "standard_errors": {}, "definitions": {"work_of_separation_J_per_m2": "The energy to part the interface into two relaxed slabs, with the film still strained.", "shortest_distance_across_A": "The shortest distance between an atom of the substrate and one of the film.", "contact_potential_eV": "The film's work function less the substrate's, on the bare faces that join."}, "search": ["the learned potential PET-MAD, with D3's dispersion, relaxed 32 placings, and has a work of separation of 2.93 J/m² for this one", "WC ends, before relaxing and in one cell of its face, in C, W at 0.8 Å, C at 2.5 Å", "Ni₃P ends, before relaxing and in one cell of its face, in Ni₂, NiP at 0.4 Å, P at 1.0 Å, Ni at 1.3 Å"], "other_endings": [], "bonding": "shortest distance across 1.94 Å (Ni–C, the film's atom first); contacts within 1.17 times their covalent radii and 0.7 Å of both atoms' shortest: Ni–C 17.0 per nm² at 1.94–2.31 Å, P–C 1.2 per nm² at 1.98 Å, Ni–W 7.3 per nm² at 2.59–2.74 Å, P–W 1.2 per nm² at 3.12 Å", "structure": {"cell_A": [[-8.499, 2.905, 0.0], [-2.833, -8.715, 0.0], [0.0, 0.0, 38.4]], "symbols": "W C W C W C W C W C W C W C W C W C W C W C W C W C W C W C W C W C W C W C W C W C W C W C W C W C W C W C W C W C W C W C W C W C W C W C W C W C W C W C W C W C W C W C W C W C W C W C W C W C W C Ni Ni P Ni P Ni Ni Ni Ni Ni Ni P Ni P Ni Ni Ni Ni P Ni P Ni Ni Ni Ni Ni Ni P Ni P Ni Ni Ni Ni P Ni P Ni Ni Ni Ni Ni Ni P Ni P Ni Ni Ni Ni P Ni P Ni Ni Ni Ni Ni Ni P Ni P Ni Ni Ni Ni P Ni P Ni Ni Ni Ni Ni Ni P Ni P Ni Ni Ni Ni P Ni P Ni Ni Ni Ni Ni Ni P Ni P Ni Ni", "substrate_atoms": 100, "positions_from_the_learned_potential_A": [[-8.5, -5.81, 7.57], [-7.09, -4.36, 8.3], [-8.5, -4.36, 10.0], [-7.09, -5.81, 10.86], [-8.5, -5.81, 12.53], [-7.08, -4.36, 13.37], [-8.5, -4.35, 15.06], [-7.09, -5.81, 15.9], [-8.49, -5.81, 17.6], [-7.12, -4.34, 18.29], [-8.5, -2.91, 7.57], [-7.09, -1.45, 8.3], [-8.5, -1.45, 10.0], [-7.09, -2.9, 10.86], [-8.5, -2.9, 12.53], [-7.08, -1.45, 13.37], [-8.49, -1.45, 15.05], [-7.08, -2.9, 15.89], [-8.51, -2.9, 17.59], [-7.07, -1.45, 18.26], [-8.5, -0.0, 7.57], [-7.09, 1.45, 8.3], [-8.5, 1.45, 10.0], [-7.09, -0.0, 10.86], [-8.5, 0.0, 12.53], [-7.08, 1.45, 13.37], [-8.49, 1.46, 15.06], [-7.06, 0.0, 15.87], [-8.49, 0.01, 17.55], [-7.06, 1.48, 18.33], [-5.67, -5.81, 7.57], [-4.25, -4.36, 8.3], [-5.67, -4.36, 10.0], [-4.25, -5.81, 10.86], [-5.67, -5.81, 12.53], [-4.25, -4.36, 13.37], [-5.67, -4.37, 15.06], [-4.26, -5.82, 15.9], [-5.67, -5.82, 17.62], [-4.23, -4.38, 18.29], [-5.67, -2.91, 7.57], [-4.25, -1.45, 8.3], [-5.67, -1.45, 10.0], [-4.25, -2.9, 10.86], [-5.67, -2.9, 12.53], [-4.25, -1.45, 13.37], [-5.66, -1.46, 15.05], [-4.26, -2.91, 15.88], [-5.67, -2.91, 17.59], [-4.24, -1.49, 18.35], [-5.67, -0.0, 7.57], [-4.25, 1.45, 8.3], [-5.67, 1.45, 10.0], [-4.25, -0.0, 10.86], [-5.67, 0.0, 12.53], [-7.08, -7.26, 13.37], [-5.66, 1.46, 15.06], [-4.24, -0.01, 15.9], [-5.66, -0.02, 17.59], [-4.24, 1.43, 18.39], [-2.84, -5.81, 7.57], [-1.42, -4.36, 8.3], [-2.83, -4.36, 10.0], [-9.92, -2.9, 10.86], [-2.83, -5.81, 12.53], [-1.42, -4.36, 13.37], [-2.83, -4.36, 15.06], [-9.92, -2.9, 15.88], [-2.82, -5.8, 17.6], [-1.41, -4.29, 18.29], [-2.84, -2.91, 7.57], [-1.42, -1.45, 8.3], [-2.83, -1.45, 10.0], [-1.42, -2.9, 10.86], [-2.83, -2.9, 12.53], [-1.42, -1.45, 13.37], [-2.83, -1.46, 15.06], [-1.41, -2.9, 15.87], [-2.83, -2.9, 17.58], [-1.38, -1.48, 18.37], [-2.84, -0.0, 7.57], [-4.25, -7.26, 8.3], [-5.67, -7.26, 10.0], [-1.42, -0.0, 10.86], [-2.83, 0.0, 12.53], [-4.25, -7.26, 13.37], [-5.67, -7.27, 15.08], [-1.42, -0.0, 15.9], [-2.84, -0.03, 17.61], [-4.27, -7.3, 18.43], [-0.0, -0.0, 7.57], [-9.92, -4.36, 8.3], [-2.83, -7.26, 10.0], [-9.92, -5.81, 10.86], [-2.83, -8.71, 12.53], [-9.92, -4.36, 13.37], [-2.83, -7.26, 15.06], [-9.91, -5.8, 15.89], [-11.32, -5.81, 17.58], [-9.93, -4.34, 18.28], [-8.84, -5.62, 30.83], [-6.23, -5.38, 30.81], [-4.47, 1.47, 30.66], [-4.59, -3.35, 30.58], [-6.04, -1.67, 30.29], [-7.17, -3.52, 29.78], [-9.52, -4.6, 28.78], [-7.43, -5.94, 28.72], [-5.29, -4.82, 28.45], [-5.1, -2.31, 28.32], [-7.47, -3.59, 27.4], [-4.98, 1.46, 27.07], [-9.12, -5.52, 26.5], [-6.4, -1.87, 26.56], [-6.67, -5.53, 26.18], [-4.9, -3.55, 26.14], [-4.91, 1.3, 24.85], [-7.05, -3.29, 24.84], [-8.14, -5.2, 24.45], [-5.59, -1.25, 24.47], [-5.0, -3.37, 23.93], [-6.14, -5.31, 23.59], [-8.6, -6.53, 22.68], [-8.39, -4.01, 22.59], [-6.33, -2.74, 22.33], [-4.2, -4.24, 22.14], [-6.61, -5.58, 21.26], [-8.8, -5.33, 20.87], [-5.64, 1.4, 19.91], [-5.6, -3.75, 20.59], [-7.63, -3.64, 20.03], [-6.02, -1.44, 19.89], [-2.23, -4.66, 30.83], [-8.12, -1.51, 30.81], [-9.2, -3.37, 30.66], [-6.47, 0.52, 30.58], [-7.93, 2.2, 30.29], [-9.06, 0.36, 29.78], [-2.91, -3.63, 28.78], [-9.32, -2.06, 28.72], [-7.17, -0.95, 28.45], [-6.99, 1.57, 28.32], [-0.86, -2.62, 27.4], [-9.7, -3.38, 27.07], [-2.51, -4.55, 26.5], [-8.29, 2.0, 26.56], [-8.56, -1.66, 26.18], [-6.79, 0.32, 26.14], [-9.64, -3.56, 24.85], [-8.95, 0.58, 24.84], [-1.54, -4.25, 24.43], [-10.34, -6.09, 24.46], [-6.87, 0.52, 23.91], [-8.03, -1.39, 23.58], [-2.05, -5.68, 22.72], [-1.85, -3.09, 22.56], [-8.25, 1.01, 22.33], [-6.01, -0.26, 22.06], [-8.71, -1.86, 21.33], [-2.38, -4.5, 20.92], [-10.19, -3.69, 20.1], [-7.66, -0.17, 20.63], [-1.34, -3.01, 19.83], [-8.28, 1.77, 19.88], [-4.12, -0.78, 30.83], [-1.51, -0.54, 30.81], [-2.59, -2.4, 30.66], [-2.7, -7.22, 30.58], [-4.15, -5.54, 30.29], [-5.28, -7.39, 29.78], [-4.8, 0.24, 28.78], [-2.71, -1.09, 28.72], [-0.56, 0.02, 28.45], [-3.21, -6.18, 28.32], [-5.58, -7.46, 27.4], [-3.09, -2.41, 27.07], [-4.4, -0.68, 26.5], [-4.51, -5.74, 26.56], [-1.95, -0.69, 26.18], [-3.01, -7.42, 26.14], [-3.03, -2.59, 24.84], [-5.14, -7.19, 24.82], [-3.42, -0.36, 24.45], [-3.71, -5.16, 24.49], [-3.14, -7.29, 23.82], [-1.45, -0.46, 23.51], [-3.87, -1.69, 22.69], [-3.65, 0.87, 22.62], [-4.4, -6.79, 22.07], [-10.76, -5.31, 21.97], [-1.94, -0.81, 21.14], [-4.12, -0.41, 20.92], [-3.81, -2.52, 20.11], [-3.63, -7.83, 20.26], [-5.83, -7.5, 19.93], [-4.19, -5.39, 19.95]], "relaxed_positions_A": [[-8.5, -5.81, 7.57], [-7.09, -4.36, 8.3], [-8.5, -4.36, 10.0], [-7.09, -5.81, 10.86], [-8.5, -5.81, 12.53], [-7.08, -4.36, 13.37], [-8.5, -4.35, 15.05], [-7.09, -5.81, 15.9], [-8.49, -5.81, 17.59], [-7.11, -4.34, 18.26], [-8.5, -2.91, 7.57], [-7.09, -1.45, 8.3], [-8.5, -1.45, 10.0], [-7.09, -2.9, 10.86], [-8.5, -2.9, 12.53], [-7.08, -1.45, 13.37], [-8.49, -1.45, 15.04], [-7.08, -2.9, 15.88], [-8.5, -2.9, 17.57], [-7.06, -1.46, 18.24], [-8.5, -0.0, 7.57], [-7.09, 1.45, 8.3], [-8.5, 1.45, 10.0], [-7.09, -0.0, 10.86], [-8.5, 0.0, 12.53], [-7.08, 1.45, 13.37], [-8.5, 1.46, 15.05], [-7.07, 0.01, 15.87], [-8.49, 0.01, 17.53], [-7.05, 1.49, 18.31], [-5.67, -5.81, 7.57], [-4.25, -4.36, 8.3], [-5.67, -4.36, 10.0], [-4.25, -5.81, 10.86], [-5.67, -5.81, 12.53], [-4.25, -4.36, 13.37], [-5.67, -4.37, 15.05], [-4.26, -5.82, 15.91], [-5.67, -5.81, 17.59], [-4.24, -4.39, 18.28], [-5.67, -2.91, 7.57], [-4.25, -1.45, 8.3], [-5.67, -1.45, 10.0], [-4.25, -2.9, 10.86], [-5.67, -2.9, 12.53], [-4.25, -1.45, 13.37], [-5.66, -1.46, 15.04], [-4.26, -2.91, 15.88], [-5.68, -2.91, 17.56], [-4.26, -1.51, 18.34], [-5.67, -0.0, 7.57], [-4.25, 1.45, 8.3], [-5.67, 1.45, 10.0], [-4.25, -0.0, 10.86], [-5.67, 0.0, 12.53], [-7.08, -7.26, 13.37], [-5.66, 1.46, 15.05], [-4.25, -0.01, 15.91], [-5.67, -0.01, 17.57], [-4.26, 1.43, 18.36], [-2.84, -5.81, 7.57], [-1.42, -4.36, 8.3], [-2.83, -4.36, 10.0], [-9.92, -2.9, 10.86], [-2.83, -5.81, 12.53], [-1.42, -4.36, 13.37], [-2.84, -4.36, 15.05], [-9.92, -2.9, 15.88], [-2.82, -5.8, 17.58], [-1.4, -4.28, 18.26], [-2.84, -2.91, 7.57], [-1.42, -1.45, 8.3], [-2.83, -1.45, 10.0], [-1.42, -2.9, 10.86], [-2.83, -2.9, 12.53], [-1.42, -1.45, 13.37], [-2.83, -1.46, 15.05], [-1.41, -2.9, 15.87], [-2.83, -2.9, 17.55], [-1.37, -1.49, 18.34], [-2.84, -0.0, 7.57], [-4.25, -7.26, 8.3], [-5.67, -7.26, 10.0], [-1.42, -0.0, 10.86], [-2.83, 0.0, 12.53], [-4.25, -7.26, 13.37], [-5.67, -7.27, 15.07], [-1.42, -0.0, 15.91], [-2.84, -0.03, 17.6], [-4.29, -7.3, 18.41], [-0.0, -0.0, 7.57], [-9.92, -4.36, 8.3], [-2.83, -7.26, 10.0], [-9.92, -5.81, 10.86], [-2.83, -8.71, 12.53], [-9.92, -4.36, 13.37], [-2.84, -7.26, 15.06], [-9.91, -5.8, 15.9], [-11.32, -5.82, 17.57], [-9.93, -4.32, 18.27], [-8.85, -5.62, 30.81], [-6.24, -5.38, 30.8], [-4.48, 1.47, 30.65], [-4.6, -3.34, 30.57], [-6.05, -1.66, 30.28], [-7.18, -3.51, 29.77], [-9.53, -4.59, 28.77], [-7.44, -5.93, 28.71], [-5.3, -4.82, 28.44], [-5.11, -2.3, 28.31], [-7.48, -3.58, 27.39], [-4.99, 1.47, 27.06], [-9.13, -5.51, 26.49], [-6.41, -1.86, 26.55], [-6.68, -5.53, 26.17], [-4.91, -3.55, 26.12], [-4.92, 1.29, 24.83], [-7.06, -3.3, 24.81], [-8.17, -5.2, 24.42], [-5.6, -1.28, 24.46], [-5.01, -3.4, 23.9], [-6.15, -5.33, 23.56], [-8.59, -6.55, 22.67], [-8.41, -4.01, 22.55], [-6.34, -2.77, 22.3], [-4.19, -4.28, 22.1], [-6.62, -5.6, 21.23], [-8.8, -5.36, 20.85], [-5.61, 1.36, 19.94], [-5.59, -3.77, 20.55], [-7.63, -3.67, 20.0], [-5.99, -1.42, 19.86], [-2.24, -4.65, 30.81], [-8.13, -1.5, 30.8], [-9.2, -3.37, 30.65], [-6.48, 0.53, 30.57], [-7.94, 2.21, 30.28], [-9.07, 0.36, 29.77], [-2.92, -3.62, 28.77], [-9.33, -2.06, 28.71], [-7.18, -0.94, 28.44], [-7.0, 1.57, 28.31], [-0.87, -2.61, 27.39], [-9.71, -3.37, 27.06], [-2.52, -4.54, 26.49], [-8.3, 2.01, 26.55], [-8.57, -1.65, 26.17], [-6.8, 0.33, 26.12], [-9.66, -3.55, 24.82], [-8.95, 0.57, 24.82], [-1.56, -4.24, 24.4], [-10.34, -6.1, 24.44], [-6.89, 0.49, 23.9], [-8.06, -1.41, 23.54], [-2.05, -5.68, 22.66], [-1.85, -3.09, 22.5], [-8.24, 1.02, 22.32], [-6.01, -0.3, 22.06], [-8.7, -1.87, 21.26], [-2.37, -4.5, 20.85], [-10.15, -3.67, 20.09], [-7.63, -0.16, 20.61], [-1.32, -2.96, 19.8], [-8.21, 1.81, 19.9], [-4.13, -0.78, 30.81], [-1.52, -0.53, 30.8], [-2.59, -2.4, 30.65], [-2.71, -7.22, 30.57], [-4.16, -5.54, 30.28], [-5.29, -7.38, 29.77], [-4.81, 0.25, 28.77], [-2.72, -1.09, 28.71], [-0.57, 0.03, 28.44], [-3.22, -6.17, 28.31], [-5.59, -7.46, 27.39], [-3.1, -2.41, 27.06], [-4.41, -0.67, 26.49], [-4.52, -5.74, 26.55], [-1.96, -0.69, 26.17], [-3.02, -7.42, 26.12], [-3.04, -2.59, 24.82], [-5.15, -7.19, 24.8], [-3.44, -0.36, 24.42], [-3.71, -5.17, 24.46], [-3.14, -7.3, 23.81], [-1.46, -0.48, 23.5], [-3.88, -1.7, 22.66], [-3.66, 0.86, 22.58], [-4.4, -6.82, 22.06], [-10.76, -5.29, 21.95], [-1.94, -0.77, 21.14], [-4.12, -0.43, 20.87], [-3.8, -2.53, 20.09], [-3.61, -7.81, 20.2], [-5.84, -7.49, 19.9], [-4.19, -5.44, 19.93]], "largest_force_eV_per_A": 0.036}, "run_times": ["structure search with the learned potential PET-MAD and D3 (196 atoms): 362 s on 16 vCPUs (AMD EPYC).", "r²SCAN+rVV10 relaxation of a slab in our DFT code, 3 runs (96 to 196 atoms): 73 to 499 s each on 16 vCPUs (AMD EPYC, Intel Xeon).", "r²SCAN+rVV10 single point of a slab in our DFT code (196 atoms): 247 s on 60 vCPUs (AMD EPYC).", "r²SCAN+rVV10 single point of a slab in our DFT code, 2 runs (96 to 100 atoms): 77 to 147 s each on 16 vCPUs (AMD EPYC)."]}